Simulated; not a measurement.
{"formula": "Cd2TeSe", "space_group": "P-4m2", "property": "point defect", "of": {"defect": "Cd vacancy"}, "method": {"name": "HSE06 supercell at one k-point, with the atoms held where r²SCAN+rVV10 left them after a search in PBEsol, and corrected for its size", "program": "VASP 6.6.1, with our DFT code for the band gap and the permittivities, and pydefect 0.10.1 for the correction", "known_error": "This sort of defect wasn't checked systematically, but donors' levels deeper than 0.1 eV were 0.3 eV from measured ones on average, and anion vacancies' 0.5 eV."}, "notes": ["Charges from +4 to −2 were calculated, in a supercell of 48 atoms whose images lie 11.8 Å apart. There, at one mean-value k-point, away from Γ, VASP relaxed 30 defect structures with PBEsol, and then, with r²SCAN+rVV10, the best at each charge that the defect held. A relaxation stops, often at its first step in the second functional, once it is predicted to gain under 4 meV more in the first or 8 meV in the second, and that gain is counted. One that runs out of steps may have up to 50 meV left. The size correction (after Kumagai and Oba) uses a static permittivity of 10.3 to 10.4 by axis.", "The remaining notes are on the crystal's structure and ground state.", "Without spin–orbit coupling, a narrow gap in r²SCAN+rVV10 of a compound of Sb, Te, Hg or Tl can be too wide as well as too narrow.", "With spin–orbit coupling a gap in r²SCAN+rVV10 is usually too narrow, so it needn't be nearer the real one than the gap without."], "caution": "Some of these results are doubtful; see the notes after them.", "values": {"host_band_gap_eV": 1.35, "stable_charges": [2, 0, -1, -2], "transition_levels": [{"charges": "+2/0", "above_valence_band_eV": 0.26, "below_conduction_band_eV": 1.09}, {"charges": "0/-1", "above_valence_band_eV": 0.77, "below_conduction_band_eV": 0.59}, {"charges": "-1/-2", "above_valence_band_eV": 0.77, "below_conduction_band_eV": 0.59}]}, "structure": {"cell": {"a": 4.47, "c": 6.284}, "sites": [["Cd", "2g", 0, 0.5, 0.2679], ["Te", "1a", 0, 0, 0], ["Se", "1c", 0.5, 0.5, 0.5]], "relaxed_in": "r²SCAN+rVV10", "starting_structure": "a calculated one from the Materials Project"}, "ground_state": {"method": "r²SCAN+rVV10", "program": "our DFT code", "energy_above_hull_meV_per_atom": 15, "magnetic_order": "none"}, "notes_on_the_results": {"notes": ["VASP then ran HSE06 on six of the defect's structures and on the perfect cell, with the atoms held. Those are the states that were stable in r²SCAN or might become so, and the hybrid hasn't tested any other charge. The valence-band top is the perfect cell's highest level, moved by r²SCAN's step from its k-point to the true top, and the gap of 1.4 eV is HSE06's by our DFT code. These values leave out spin–orbit coupling, which narrows the ground state's gap by 0.22 eV.", "As the Fermi level rises through the gap, the defect's charge goes from +2 to 0, then −1, then −2. (+2/0) lies 0.26 eV above the valence-band top and 1.09 eV below the conduction-band bottom. It takes more than one electron at once (negative U), and there the charge +1 lies 0.69 eV higher. (0/−1) lies 0.77 eV above the valence-band top and 0.59 eV below the conduction-band bottom. (−1/−2) lies 0.77 eV above the valence-band top and 0.59 eV below the conduction-band bottom.", "Counting from the valence-band top, the study from r²SCAN+rVV10's energies, in the same gap, has (+2/0) at 0.09 eV; (0/−2) at 0.64 eV.", "At a charge of −2, its 2 nearest Se (at first 2.67 Å away) move about 0.15 Å inwards, and its 2 nearest Te (at first 2.80 Å away) move about 0.35 Å inwards. At a charge of −1, with one unpaired electron and 61% of the atoms' spin on two Te, its 2 nearest Se (at first 2.67 Å away) move about 0.15 Å inwards, and its 2 nearest Te (at first 2.80 Å away) move about 0.35 Å inwards. At a charge of 0, its 2 nearest Se (at first 2.67 Å away) move about 0.15 Å inwards, and its 2 nearest Te (at first 2.80 Å away) move about 0.7 Å inwards, and two Te have formed a bond of 2.84 Å. At a charge of +2, one Te atom nearby moves 3.3 Å, into the empty site, and then has 2 Se at 2.80 Å and 1 Te at 2.84 Å.", "At a charge of −1 a carrier has a wide orbital, which in so small a cell gains up to 0.09 eV too much by exchange with itself, so it may be bound that much less.", "At a charge of 0 or above, the vacancy's holes can bond the anions around it in many ways. So further starting structures brought those anions together, or moved one towards the empty site. The most promising new structures, if any, were also relaxed in r²SCAN+rVV10, and count where it finds them clearly lower. A still lower one isn't ruled out. That near the valence-band top, and at so high a charge, (+2/0) may not lie in the gap at all, given the error of the correction for the cell's size.", "At a charge of +2 it has in effect become Te on Cd's site beside a vacancy of Te. No barrier to that change was calculated, so a plain vacancy may persist, with other levels. Only the nearest neighbours are listed, so longer bonds may be left out.", "The charge −1 is stable by only 0.01 eV, which is within this method's error, so it may not be stable at all."]}, "run_times": {"this_property": ["Our DFT code, r²SCAN single point, 2 runs (4 atoms): 7 s (72 k-points) and 9 s (294 k-points) on 4 vCPUs (AMD EPYC).", "Our DFT code, r²SCAN single point with band energies, 3 runs (4 atoms, 245 k-points): from 7 s (bands at 3 k-points) to 16 s (bands at 100 k-points) on 4 vCPUs (AMD EPYC), summing to 33 s.", "Our DFT code, HSE06 single point (4 atoms, 108 k-points): 19 s on 16 vCPUs (AMD EPYC).", "Our DFT code, r²SCAN DFPT Γ-point phonons, permittivity and Born charges with their ground state (4 atoms, 245 k-points, 1,296-point k-mesh for the density and further k-points of its own for the field's response): 25 s on 16 vCPUs (AMD EPYC).", "pydefect, finite-size charge corrections, 34 runs: 2 to 3 s each on 4 vCPUs, summing to 74 s.", "Its runs, timed or not, include those on the perfect crystal, and the semilocal search for the defect's structures."]}}